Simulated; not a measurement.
{"step": "BH3* + I* → BH2* + HI*", "covered_by": "I*, 7 in the cell, or 6.2 a nm²", "face": "Mo(110)", "about": "Part of a network of reactions for the thermal atomic layer deposition of Mo on itself. The slab was cut from the crystal at rev-vdW-DF2's lattice (a = 3.149 Å), and is 6.7 Å thick, with its lowest 50% of atoms held. In rev-vdW-DF2's tests of this slab with Cl, CO and an adatom, a finer k-mesh than the energies' moved an energy of adsorption by up to 0.03 eV (1.5%), a wider cell (where the site was the same) by 0.02 eV (0.8%), and more held layers by 0.02 eV (0.9%), where the percentages are of those energies' mean size. ", "method": "Plane-wave PAW DFT in our DFT code. rev-vdW-DF2 made the structures and vibrations, from starts that learned potentials proposed, and r²SCAN+rVV10, optB88-vdW and RPBE are single points on those structures. optB88-vdW is close kin to rev-vdW-DF2, so their agreement shows little. RPBE has no dispersion, so it binds large fragments too weakly, to the slab and to each other. A star marks what is adsorbed. Energies are electronic, with no zero-point energy unless they say so. PET-MAD ran with D3 dispersion. The slab is Mo64, with its lowest 32 atoms held, in a cell of 1.12 nm² by 25 Å, with a dipole correction. Its k-mesh is 2×2 shifted for structures and 3×3 for energies, which are extrapolated from a Gaussian smearing of 0.2 eV. Each energy had a search for lower electronic states. rev-vdW-DF2's also tested for a magnet, and the other methods have spin only where it found one. In a bond or a structure the slab's atoms are marked (s) and the layer's (l), and z is from the slab's highest atom under the layer alone. Atoms count as bonded within 1.22 times the sum of their covalent radii plus 0.1 Å, and hollows of different stacking aren't told apart. Wavenumbers are with the slab held still, so by the reduced mass the stretch of a bond to one of its atoms is too low, by up to about half where that atom is much the lighter. The layer is held still too, so the stretch of a heavy atom's bond to one of its light atoms can be several times too low. The layer's copies are spectators, and whatever the equation names is added to them. Every structure has that same count, which stay whole on the slab but are arranged anew, and its energy is taken against the layer alone, as its own search arranged it, which needn't be the lowest way. What is added can squeeze the spectators into the rest of a small cell, which can cost more than on a wide face at this coverage. Only a metal atom that is added, bare or in a complex, may bond to spectators, and not if one of its ligands is their like. Any other bond to one counts as another species, and so as another step. Whether such a layer would form, or last at a process's temperature, isn't tested here. Each reactant and product is at its lowest found, in a cell of its own with the whole layer.", "the_layer_alone_in_rev-vdW-DF2": {"copies_by_their_bonds": {"I to 3 Mo": 6, "I to 4 Mo": 1}}, "search": "The learned potential PET-MAD began 36 scans and 80 guesses with the bonds half made, tried tops in 32 further arrangements of the spectators, and refined the lowest. DFT tried 1 of its lowest paths, and a lower one may exist. Moves between sites, of the spectators too, are taken to be faster than the step.", "known_errors": ["Against 15 barriers of small molecules on Ru, Rh, Ir and NiAl, derived from measurements (three are those of functionals that match molecular beams, one of them RPBE), the mean absolute error was 0.41 eV (46% of the mean size) in rev-vdW-DF2, 0.50 (55%) in r²SCAN+rVV10, 0.35 (39%) in optB88-vdW and 0.16 (18%) in RPBE. On average rev-vdW-DF2 put the 7 from the gas 0.56 eV (77%) too low, the 5 splittings on the surface 0.29 eV (31%) too low and the 3 recombinations 0.28 eV (22%) too high. In rev-vdW-DF2, 29 differences between them of over 0.2 eV (0.87 on average) were 58% off, and 86% had the right sign. So rev-vdW-DF2 missed our pass mark (0.2 eV and 25%, with differences under 50% off and 85% right in sign). RPBE met it. Trends between faces are barely tested. No measured case had a halogen, a precursor or a large ligand, or was on Mo or a silicide.", "That check is of clean faces. Among spectators only two values were checked, water's binding among O on Ru and CO's barrier to burning among O on Rh (with 0.44 of a layer, against the measured 0.5), and the mean absolute error was 0.18 eV (20% of the mean size) in rev-vdW-DF2, 0.33 (37%) in r²SCAN+rVV10, 0.18 (21%) in optB88-vdW and 0.27 (30%) in RPBE. These are too few for a pass.", "A lower arrangement may exist. A fragment that is no step's reactant has seldom had such a start.", "Of 161 random states and tops on covered faces, a search twice as long from another seed found one lower by over 0.1 eV for 29 (18%), by 1.12 eV at most, and only a higher one for 25. It found one for 1 of the 2 that had none.", "In 14 random cases with no spin in the narrower cells, VASP's r²SCAN+rVV10 gave the saddles' heights over their two ends within 0.008 eV of this program's on average (1.0% of their mean size), and 0.04 eV at worst."], "outcome": "The top is a saddle that was converged on DFT's forces, with a negative curvature along its mode. DFT relaxations from its two sides gave the structures before and after it. Those could stop at 0.05 eV/Å, so either may be a shelf and no true minimum.", "top_above_the_reactants_eV": {"covered": {"rev-vdW-DF2": 2.12, "r²SCAN+rVV10": 2.2, "optB88-vdW": 2.13, "RPBE": 1.74, "range": "0.46 eV, 22% of their mean size (0.08 eV without RPBE)"}}, "top_above_the_products_eV": {"covered": {"rev-vdW-DF2": 0.36, "r²SCAN+rVV10": 0.32, "optB88-vdW": 0.35, "RPBE": 0.04, "range": "0.32 eV, 120% of their mean size (0.04 eV without RPBE)"}}, "reaction_energy_eV": {"covered": {"rev-vdW-DF2": 1.76, "r²SCAN+rVV10": 1.88, "optB88-vdW": 1.79, "RPBE": 1.69, "range": "0.19 eV, 11% of their mean size (0.12 eV without RPBE)", "signs": "agree"}, "clean": {"rev-vdW-DF2": 2.25, "r²SCAN+rVV10": 2.37, "optB88-vdW": 2.27, "RPBE": 2.17}}, "rates": {"about": "By transition-state theory, at kT/h over the highest in free energy of the top and the two sides, with no tunnelling, diffusion or count of equivalent paths. Where two fragments meet, a constant is per site, and is to be multiplied by both coverages. The adsorbate's atoms vibrate harmonically on a rigid slab, with imaginary modes and those under 50 cm⁻¹ raised to that, which understates the entropy of what is loosely bound. They leave out the layer's own vibrations and the entropy of its arrangements.", "°C": [200, 300, 400], "forward": {"rev-vdW-DF2_zero_point_change_to_the_top_eV": -0.18, "rev-vdW-DF2_prefactor_over_the_top_at_300_°C_per_s": "4.9e+13", "log10_rate_constant_per_s": {"rev-vdW-DF2": [-7.1, -3.3, -0.7], "r²SCAN+rVV10": [-7.9, -4.0, -1.3], "optB88-vdW": [-7.2, -3.5, -0.8], "RPBE": [-3.3, -0.2, 2.0], "range": [4.6, 3.8, 3.3], "range_without_RPBE": [0.8, 0.7, 0.6]}}, "backward": {"rev-vdW-DF2_zero_point_change_to_the_top_eV": -0.06, "rev-vdW-DF2_prefactor_over_the_top_at_300_°C_per_s": "1.5e+13", "log10_rate_constant_per_s": {"rev-vdW-DF2": [9.9, 10.5, 11.0], "r²SCAN+rVV10": [10.4, 10.9, 11.2], "optB88-vdW": [10.1, 10.6, 11.0], "RPBE": [13.0, 13.1, 13.1], "range": [3.1, 2.6, 2.1], "range_without_RPBE": [0.5, 0.4, 0.2]}}}, "in_rev-vdW-DF2": {"apart": {"BH3*": "B to 3 Mo; H to 1 Mo (×2)", "I*": "I to 3 Mo", "BH2*": "B to 3 Mo; H to 1 Mo", "HI*": "I to 3 Mo"}, "along_the_path": {"before": {"eV_against_the_top_on_the_structures_mesh": -0.54, "parting_B1–H3_Å": 1.3, "forming_H3–I5_Å": 3.1, "bonded": "B to 3 Mo; H to 1 Mo (×2)"}, "top": {"eV_against_the_top_on_the_structures_mesh": 0.0, "parting_B1–H3_Å": 1.62, "forming_H3–I5_Å": 1.91, "bonded": "B to 3 Mo; H to 2 Mo"}, "after": {"eV_against_the_top_on_the_structures_mesh": -0.24, "parting_B1–H3_Å": 2.52, "forming_H3–I5_Å": 1.65, "bonded": "B to 4 Mo; H to 2 Mo"}}, "at_the_top": {"bonds_to_the_slab_Å": {"B1–Mo(s)": [2.26, 2.31, 2.39], "H2–Mo(s)": [1.93, 2.07]}, "own_bonds_Å": {"B1–H2": 1.37, "B1–H4": 1.2, "H3–I5": 1.91}, "bader_charge_e": -0.94, "bader_charges_e": {"B1": 0.35, "H2": -0.46, "H3": -0.01, "H4": -0.55, "I5": -0.28}, "work_function_eV": {"the_layer_alone": 4.12, "with_it": 4.67}, "wavenumbers_cm-1": "681i 29 47 55 254 363 440 521 588 689 868 947 1169 1446 2553", "to_the_nearest_spectators_Å": ["H4–I(l) 3.29", "B1–I(l) 3.39", "B1–I(l) 3.51"], "structure_Å": "B1 0.00 0.00 1.46; H2 0.00 1.36 1.29; H3 -1.22 0.34 2.46; H4 0.56 -0.27 2.48; I5 -1.68 0.79 4.26; Mo(s) 1.32 1.09 -0.09; Mo(s) -0.59 -1.55 -0.07; Mo(s) -1.49 1.01 -0.11; I(l) 3.17 -2.26 2.22; I(l) -0.67 -3.24 2.21; I(l) 2.96 1.73 2.22"}}, "doubts": ["Some of these results are doubtful; see the notes after them."], "notes_on_the_results": {"doubts": ["In rev-vdW-DF2 1 of 5 starts of HI* on the clean face didn't stay as they were. The lowest of those became H* + I*, 2.49 eV below the given state, which may be short-lived."]}, "run_times": ["a search for a fragment's layers with the learned potential PET-MAD (74 atoms): 528 s on 16 vCPUs (AMD EPYC).", "anneals by molecular dynamics, and relaxations with a learned potential, and not DFT (71 atoms): 73 s on one shared H100.", "relaxations with a learned potential, and not DFT (71 atoms): 1 s on one shared H100.", "rev-vdW-DF2 relaxation of a slab in our DFT code, 4 runs (71 atoms): 49 to 97 s each on 16 vCPUs (AMD EPYC).", "rev-vdW-DF2 single point on a slab in our DFT code, with a search for lower electronic states, 4 runs (71 to 76 atoms): 24 to 1,260 s each on 16 vCPUs (AMD EPYC, Intel Xeon).", "a search for a fragment's poses with the learned potential PET-MAD (68 atoms): 85 s on 16 vCPUs (AMD EPYC).", "a search for a step's saddles with the learned potential PET-MAD, 2 runs (69 to 76 atoms): 464 to 4,430 s each on 16 vCPUs (AMD EPYC, Intel Xeon).", "a search for a fragment's poses among spectators with the learned potential PET-MAD (75 atoms): 149 s on 16 vCPUs (AMD EPYC).", "rev-vdW-DF2 search for a saddle and its ends in our DFT code, with the learned potential PET-MAD choosing the steps (76 atoms): 929 s on 16 vCPUs (Intel Xeon).", "r²SCAN+rVV10 single point on a slab in our DFT code, with a search for lower electronic states, 2 runs (71 to 76 atoms): 268 to 271 s each on 16 vCPUs (AMD EPYC, Intel Xeon).", "optB88-vdW single point on a slab in our DFT code, with a search for lower electronic states, 2 runs (71 to 76 atoms): 50 to 73 s each on 16 vCPUs (AMD EPYC).", "RPBE single point on a slab in our DFT code, with a search for lower electronic states, 2 runs (71 to 76 atoms): 38 to 42 s each on 16 vCPUs (AMD EPYC).", "rev-vdW-DF2 force constants of an adsorbate by finite differences in our DFT code (76 atoms): 618 s on 16 vCPUs (AMD EPYC)."]}